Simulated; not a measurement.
{"series": "Wet etching by water, with 3 further water molecules: SiH–SiH₃, with SiH₃ or GeH₃ on the centre", "what_changes": "the number of GeH₃ groups on the centre", "about": "These values are gathered from the members' own records, and the series may have further members that aren't given here. A pair of members is compared in the methods that have both. The methods disagree on it if two put it in opposite orders, each by more than any stated margin, and it's otherwise too close to tell if one is within that margin. Signs are counted likewise. A percentage is null where the mean size is within the margin. Agreement between methods doesn't show that they're right.", "quantities": [{"quantity": "the free-energy barrier at 25 °C, in kJ/mol, as the largest rise from the separate reactants, their complex or an intermediate", "methods_and_checks": ["Each cluster is a free molecule, whose name gives the bond that breaks after a dash, or as atoms 1 and 2 of its SMILES, and one step's rate isn't a film's etch rate. The functionals' values are def2-TZVPD single points by PySCF 2.15.1, in SMD water unless another continuum is named, on B3LYP-D4's structures, which a learned potential proposed, and with B3LYP-D4's vibrations. Any CCSD(T) is Psi4 1.11's DLPNO, with MP2's correction to the basis limit and ωB97M-V's solvation. The separate reactants are the cluster alone, and the etchant with its waters, each at 1 mol/L but for water, which is pure. Every method's barrier is along the path whose top is the lowest found by ωB97M-V, though it may start from a minimum beside that path, and every method's highest free energy is on that same path, which needn't be the lowest by the other methods. These calculations missed their check against measurements. ωB97M-V's barriers are 13 kJ/mol (17%) off on average for molecules in water, and order 49 of 53 clearly different pairs rightly, but its differences are about as far off as the measured ones are large. Against films' etch rates it's 27 kJ/mol (30%) off for Si, Ge and their compounds, and 44 (54%) too low for metals' oxides. It orders only 24 of 35 clear pairs of films rightly, and wrongly makes nitride faster than silica in dilute HF, and Ge slower than Si in H₂O₂."], "members": [{"member": "SiH(SiH₃)₂–SiH₃", "note": "Direct.", "ωB97M-V": 141.2, "PBE0-D3(BJ)": 137.1, "r²SCAN-D4": 138.1, "LC-ωPBE-D3(BJ)": 153.4, "CCSD(T)": 157.1, "ωB97M-V in C-PCM": 154.7}, {"member": "SiH(GeH₃)(SiH₃)–SiH₃", "note": "Direct.", "ωB97M-V": 143.0, "PBE0-D3(BJ)": 141.7, "r²SCAN-D4": 137.8, "LC-ωPBE-D3(BJ)": 152.6, "ωB97M-V in C-PCM": 153.6}, {"member": "SiH(GeH₃)₂–SiH₃", "note": "Direct.", "ωB97M-V": 148.3, "PBE0-D3(BJ)": 144.0, "r²SCAN-D4": 144.0, "LC-ωPBE-D3(BJ)": 161.0, "ωB97M-V in C-PCM": 159.9}], "agreement": {"margin": 4.0, "all methods": {"on_each_member's_sign": {"agree": 3, "disagree": 0}, "on_each_pair's_order": {"agree": 1, "disagree": 0, "too_close_to_tell": 2}}, "PBE0-D3(BJ) against ωB97M-V": {"on_each_member's_sign": {"agree": 3, "disagree": 0}, "on_each_pair's_order": {"agree": 1, "disagree": 0, "too_close_to_tell": 2}, "mean_difference": -3.23, "mean_absolute_difference_as_percent_of_the_mean_size": 2.2, "mean_absolute_difference_in_changes_between_members_as_percent_of_their_mean_size": 42.3}, "r²SCAN-D4 against ωB97M-V": {"on_each_member's_sign": {"agree": 3, "disagree": 0}, "on_each_pair's_order": {"agree": 2, "disagree": 0, "too_close_to_tell": 1}, "mean_difference": -4.2, "mean_absolute_difference_as_percent_of_the_mean_size": 2.9, "mean_absolute_difference_in_changes_between_members_as_percent_of_their_mean_size": 29.6}, "LC-ωPBE-D3(BJ) against ωB97M-V": {"on_each_member's_sign": {"agree": 3, "disagree": 0}, "on_each_pair's_order": {"agree": 2, "disagree": 0, "too_close_to_tell": 1}, "mean_difference": 11.5, "mean_absolute_difference_as_percent_of_the_mean_size": 8.0, "mean_absolute_difference_in_changes_between_members_as_percent_of_their_mean_size": 43.7}, "ωB97M-V in C-PCM against ωB97M-V": {"on_each_member's_sign": {"agree": 3, "disagree": 0}, "on_each_pair's_order": {"agree": 2, "disagree": 0, "too_close_to_tell": 1}, "mean_difference": 11.9, "mean_absolute_difference_as_percent_of_the_mean_size": 8.3, "mean_absolute_difference_in_changes_between_members_as_percent_of_their_mean_size": 40.8}}}, {"quantity": "the path's highest free energy above the separate reactants at 25 °C, in kJ/mol", "methods_and_checks": ["Each cluster is a free molecule, whose name gives the bond that breaks after a dash, or as atoms 1 and 2 of its SMILES, and one step's rate isn't a film's etch rate. The functionals' values are def2-TZVPD single points by PySCF 2.15.1, in SMD water unless another continuum is named, on B3LYP-D4's structures, which a learned potential proposed, and with B3LYP-D4's vibrations. Any CCSD(T) is Psi4 1.11's DLPNO, with MP2's correction to the basis limit and ωB97M-V's solvation. The separate reactants are the cluster alone, and the etchant with its waters, each at 1 mol/L but for water, which is pure. Every method's barrier is along the path whose top is the lowest found by ωB97M-V, though it may start from a minimum beside that path, and every method's highest free energy is on that same path, which needn't be the lowest by the other methods. These calculations missed their check against measurements. ωB97M-V's barriers are 13 kJ/mol (17%) off on average for molecules in water, and order 49 of 53 clearly different pairs rightly, but its differences are about as far off as the measured ones are large. Against films' etch rates it's 27 kJ/mol (30%) off for Si, Ge and their compounds, and 44 (54%) too low for metals' oxides. It orders only 24 of 35 clear pairs of films rightly, and wrongly makes nitride faster than silica in dilute HF, and Ge slower than Si in H₂O₂."], "members": [{"member": "SiH(SiH₃)₂–SiH₃", "ωB97M-V": 141.2, "PBE0-D3(BJ)": 137.1, "r²SCAN-D4": 138.1, "LC-ωPBE-D3(BJ)": 153.4, "CCSD(T)": 157.1, "ωB97M-V in C-PCM": 154.7}, {"member": "SiH(GeH₃)(SiH₃)–SiH₃", "ωB97M-V": 143.0, "PBE0-D3(BJ)": 141.7, "r²SCAN-D4": 137.8, "LC-ωPBE-D3(BJ)": 152.6, "ωB97M-V in C-PCM": 153.6}, {"member": "SiH(GeH₃)₂–SiH₃", "ωB97M-V": 148.3, "PBE0-D3(BJ)": 144.0, "r²SCAN-D4": 144.0, "LC-ωPBE-D3(BJ)": 161.0, "ωB97M-V in C-PCM": 159.9}], "agreement": {"margin": 4.0, "all methods": {"on_each_member's_sign": {"agree": 3, "disagree": 0}, "on_each_pair's_order": {"agree": 1, "disagree": 0, "too_close_to_tell": 2}}, "PBE0-D3(BJ) against ωB97M-V": {"on_each_member's_sign": {"agree": 3, "disagree": 0}, "on_each_pair's_order": {"agree": 1, "disagree": 0, "too_close_to_tell": 2}, "mean_difference": -3.23, "mean_absolute_difference_as_percent_of_the_mean_size": 2.2, "mean_absolute_difference_in_changes_between_members_as_percent_of_their_mean_size": 42.3}, "r²SCAN-D4 against ωB97M-V": {"on_each_member's_sign": {"agree": 3, "disagree": 0}, "on_each_pair's_order": {"agree": 2, "disagree": 0, "too_close_to_tell": 1}, "mean_difference": -4.2, "mean_absolute_difference_as_percent_of_the_mean_size": 2.9, "mean_absolute_difference_in_changes_between_members_as_percent_of_their_mean_size": 29.6}, "LC-ωPBE-D3(BJ) against ωB97M-V": {"on_each_member's_sign": {"agree": 3, "disagree": 0}, "on_each_pair's_order": {"agree": 2, "disagree": 0, "too_close_to_tell": 1}, "mean_difference": 11.5, "mean_absolute_difference_as_percent_of_the_mean_size": 8.0, "mean_absolute_difference_in_changes_between_members_as_percent_of_their_mean_size": 43.7}, "ωB97M-V in C-PCM against ωB97M-V": {"on_each_member's_sign": {"agree": 3, "disagree": 0}, "on_each_pair's_order": {"agree": 2, "disagree": 0, "too_close_to_tell": 1}, "mean_difference": 11.9, "mean_absolute_difference_as_percent_of_the_mean_size": 8.3, "mean_absolute_difference_in_changes_between_members_as_percent_of_their_mean_size": 40.8}}}, {"quantity": "the free energy of the whole reaction with the neutral reagent, between separate molecules with no explicit water at 25 °C, in kJ/mol", "methods_and_checks": ["Each cluster is a free molecule, whose name gives the bond that breaks after a dash, or as atoms 1 and 2 of its SMILES, and one step's rate isn't a film's etch rate. The functionals' values are def2-TZVPD single points by PySCF 2.15.1, in SMD water unless another continuum is named, on B3LYP-D4's structures, which a learned potential proposed, and with B3LYP-D4's vibrations. Any CCSD(T) is Psi4 1.11's DLPNO, with MP2's correction to the basis limit and ωB97M-V's solvation. The separate reactants are the cluster alone, and the etchant with its waters, each at 1 mol/L but for water, which is pure.", "Against eight measured equilibria, ωB97M-V's net reactions are 28 kJ/mol (109%) too favourable for the four in which HF replaces a borate's OH, and 6 (47%) off on average for the rest."], "members": [{"member": "SiH(SiH₃)₂–SiH₃", "ωB97M-V": -60.4, "PBE0-D3(BJ)": -39.5, "r²SCAN-D4": -52.9, "LC-ωPBE-D3(BJ)": -45.9, "CCSD(T)": -53.1, "ωB97M-V in C-PCM": -64.4}, {"member": "SiH(GeH₃)(SiH₃)–SiH₃", "ωB97M-V": -61.6, "PBE0-D3(BJ)": -40.5, "r²SCAN-D4": -54.3, "LC-ωPBE-D3(BJ)": -47.0, "CCSD(T)": -54.7, "ωB97M-V in C-PCM": -65.9}, {"member": "SiH(GeH₃)₂–SiH₃", "ωB97M-V": -63.8, "PBE0-D3(BJ)": -42.4, "r²SCAN-D4": -56.6, "LC-ωPBE-D3(BJ)": -49.0, "CCSD(T)": -57.1, "ωB97M-V in C-PCM": -68.2}], "agreement": {"margin": 4.0, "all methods": {"on_each_member's_sign": {"agree": 3, "disagree": 0}, "on_each_pair's_order": {"agree": 0, "disagree": 0, "too_close_to_tell": 3}}, "PBE0-D3(BJ) against ωB97M-V": {"on_each_member's_sign": {"agree": 3, "disagree": 0}, "on_each_pair's_order": {"agree": 0, "disagree": 0, "too_close_to_tell": 3}, "mean_difference": 21.1, "mean_absolute_difference_as_percent_of_the_mean_size": 34.1, "mean_absolute_difference_in_changes_between_members_as_percent_of_their_mean_size": null}, "r²SCAN-D4 against ωB97M-V": {"on_each_member's_sign": {"agree": 3, "disagree": 0}, "on_each_pair's_order": {"agree": 0, "disagree": 0, "too_close_to_tell": 3}, "mean_difference": 7.33, "mean_absolute_difference_as_percent_of_the_mean_size": 11.8, "mean_absolute_difference_in_changes_between_members_as_percent_of_their_mean_size": null}, "LC-ωPBE-D3(BJ) against ωB97M-V": {"on_each_member's_sign": {"agree": 3, "disagree": 0}, "on_each_pair's_order": {"agree": 0, "disagree": 0, "too_close_to_tell": 3}, "mean_difference": 14.6, "mean_absolute_difference_as_percent_of_the_mean_size": 23.6, "mean_absolute_difference_in_changes_between_members_as_percent_of_their_mean_size": null}, "CCSD(T) against ωB97M-V": {"on_each_member's_sign": {"agree": 3, "disagree": 0}, "on_each_pair's_order": {"agree": 0, "disagree": 0, "too_close_to_tell": 3}, "mean_difference": 6.97, "mean_absolute_difference_as_percent_of_the_mean_size": 11.2, "mean_absolute_difference_in_changes_between_members_as_percent_of_their_mean_size": null}, "ωB97M-V in C-PCM against ωB97M-V": {"on_each_member's_sign": {"agree": 3, "disagree": 0}, "on_each_pair's_order": {"agree": 0, "disagree": 0, "too_close_to_tell": 3}, "mean_difference": -4.23, "mean_absolute_difference_as_percent_of_the_mean_size": 6.8, "mean_absolute_difference_in_changes_between_members_as_percent_of_their_mean_size": null}}}]}